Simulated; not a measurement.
{"formula": "La2Y", "space_group": "P-3m1", "property": "magnetic ground state among collinear orders", "method": {"name": "r²SCAN", "program": "dft", "known_error": "On metals with no moment on V to Ni or in an f shell in our tests, it told rightly whether a magnet has a net moment or is an antiferromagnet in 4 of 7, gave moments to 7 of 18 that have no magnetic order, and made weak magnets' moments several times too large. Its competing phases and elements may have used any of our builds. Put on one zero, their energies agreed within 0.13 meV per atom in nine of ten, but about one magnetic run in fifty ended in another state."}, "notes": ["The moments are spins alone, and a site's is that within a sphere whose radius is about 0.4 of its atom's shortest bond.", "The polarisation is averaged over about 0.1 eV.", "r²SCAN can give a metal moments that are too large, or that the real one lacks, and can choose the wrong order."], "caution": "Some of these results are doubtful; see the notes after them.", "structure": {"cell": {"a": 3.752, "c": 9.085}, "sites": [["La", "2d", "1/3", "2/3", 0.331], ["Y", "1a", 0, 0, 0]], "relaxed_in": "r²SCAN", "starting_structure": "a calculated one from the Alexandria database"}, "values": {"magnetic_order": "ferromagnetic", "kind_of_order_is_decided_in_this_method": true, "net_moment_μB_per_formula_unit": 0.83, "magnetisation_T": 0.088, "site_moments_μB": {"Y": 0.55}, "spin_polarisation_at_fermi_level_percent": 17, "list_of_orders": [{"order": "parallel spins", "energy_meV_per_magnetic_atom": 0}, {"order": "spins opposed in 2/3 of the Y–Y pairs at 3.75 Å, 2/3 at 6.50 Å and all at 9.08 Å (0.4 μB on Y)", "energy_meV_per_magnetic_atom": 20}, {"order": "spins opposed in 2/3 of the Y–Y pairs at 3.75 Å, 2/3 at 6.50 Å and none at 9.08 Å (0.2 μB on Y)", "energy_meV_per_magnetic_atom": 23}, {"order": "spins opposed in 1/3 of the Y–Y pairs at 3.75 Å, 2/3 at 6.50 Å and none at 9.08 Å (0.2 μB on Y)", "energy_meV_per_magnetic_atom": 64}]}, "ground_state": {"method": "r²SCAN", "program": "dft", "energy_above_hull_meV_per_atom": 19}, "notes_on_the_results": {"notes": ["By their coarse meshes of k-points, the list's energies can be several meV off.", "This is the lowest state found from seven collinear starts. The list's distances and energies, per Y, are from rougher runs with fewer k-points, on the structure relaxed from parallel spins. With the two compared states relaxed and with the full k-points, the best other state lies 13.5 meV per Y higher. The list leaves out further states, from +69 up."]}}